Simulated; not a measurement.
{"material": "amorphous B₀.₈Ti₀.₂O₁.₆ on 4H-SiC", "family": "amorphous insulators on GaN and silicon carbide", "design": {"channel": "4H-SiC", "host": "B", "guest": "Ti", "share": 0.2, "nitrogen": 0}, "what": "one cell of amorphous B₀.₈Ti₀.₂O₁.₆", "formula": "Ti10B40O80", "method": "Quenched from the melt with the learned potential PET-MAD, which also gave the vibrations, and relaxed with its cell in r²SCAN (our DFT code). The gap with vibrations is from one snapshot, so its difference from the gap at rest is noisy. A gap is at Γ. It passes over one filled level for every 20 anions, and up to as many empty ones that are spread over fewer than ten atoms. The optical permittivity is from r²SCAN in VASP.", "check_against_measurements": {"summary": "Barriers for holes were compared with 18 photoemission values from three groups, mostly of simple oxides on GaN. A change of insulator within one group's values was 0.63 eV off, against 1.03 eV for predicting no change, but among the metal oxides alone it was hardly better than predicting no change. Barriers for electrons failed the same check (1.6 eV off, no better than no change), and oxynitrides, the interface's own dipole and the other properties are unchecked.", "properties": {"barrier for holes": {"bar": "missed, with an error in a change of 0.63 eV, where 0.5 was allowed and predicting no change gives 1.03", "least_change_taken_as_resolved": "0.65 eV"}}, "failed": {"barrier for electrons": "an error in a change of 1.63 eV, against a bar of 0.50 and 1.60 for predicting no change"}}, "known_limit": "Against 12 measured cases on GaN and SiC, ten of this method's conduction edges were within about 0.8 eV, as often high as low. MgO's was about 3 eV too low, and that of an oxide of Al and Ti 1.5 eV too high. So a change in the barrier for electrons between insulators was no better than predicting none.", "caveats": ["By our own rule, a cell is partly crystallised if its cations' strongest Bragg peak is over half a perfect crystal's. Glassy ones have 0.15 to 0.4 of it, and some lie between.", "The hybrid's gaps of these glasses can miss those of real films by about 2 eV either way. Silica's is 9.9 eV against a measured 8.9 (Afanas'ev and Stesmans, 2000), and MgO's barriers on GaN are 2.3 eV for holes and 0.1 for electrons, against a measured 1.2 and 2.8 (Supardan and colleagues, 2019)."], "quench_ps": 13.8, "partly_crystallised": false, "density_g_cm3": 2.008, "optical_permittivity_zz": 2.497, "gap_ev": {"r2scan": 4.061, "hse06": 5.413, "dielectric_dependent_pbe0": 7.803, "dielectric_dependent_pbe0_with_vibrations": 7.231}, "cations": {"B": {"anions_around": 2.975, "median_bond_angstrom": 1.367}, "Ti": {"anions_around": 4.9, "median_bond_angstrom": 1.838}}, "largest_force_left_ev_angstrom": 0.187, "structure_from_learned_potential": {"lattice_angstrom": [[12.167, 0.0, 0.0], [0.0, 12.167, 0.0], [0.0, 0.0, 12.167]], "sites_fractional": [["B", 0.5331, 0.0518, 0.6887], ["B", 0.8028, 0.181, 0.7046], ["B", 0.8735, 0.057, 0.8356], ["O", 0.6223, 0.3934, 0.9881], ["O", 0.8048, 0.6976, 0.913], ["B", 0.472, 0.1324, 0.3926], ["B", 0.0691, 0.7914, 0.631], ["B", 0.0532, 0.9835, 0.2905], ["O", 0.4267, 0.0144, 0.6788], ["O", 0.6603, 0.3635, 0.8027], ["O", 0.4618, 0.2795, 0.0717], ["B", 0.9655, 0.122, 0.1777], ["O", 0.4339, 0.2341, 0.8838], ["O", 0.3295, 0.4187, 0.9258], ["O", 0.1661, 0.9999, 0.9281], ["O", 0.3431, 0.8866, 0.1863], ["O", 0.485, 0.5719, 0.7598], ["B", 0.6238, 0.9023, 0.315], ["B", 0.0825, 0.3584, 0.9631], ["O", 0.4136, 0.3536, 0.4054], ["B", 0.4181, 0.8279, 0.1273], ["O", 0.6172, 0.993, 0.6473], ["O", 0.0299, 0.0918, 0.0904], ["O", 0.0473, 0.6365, 0.4002], ["O", 0.0229, 0.8763, 0.3038], ["B", 0.6073, 0.0964, 0.2531], ["O", 0.2272, 0.5495, 0.0256], ["O", 0.2678, 0.1089, 0.121], ["O", 0.6257, 0.9123, 0.928], ["Ti", 0.296, 0.0194, 0.2371], ["O", 0.7333, 0.6394, 0.2739], ["O", 0.6223, 0.6469, 0.8735], ["O", 0.7288, 0.0433, 0.031], ["B", 0.7278, 0.0013, 0.6236], ["O", 0.9638, 0.8017, 0.9419], ["O", 0.3906, 0.0837, 0.3324], ["B", 0.1974, 0.065, 0.8406], ["O", 0.4472, 0.7219, 0.1532], ["O", 0.2341, 0.2764, 0.5117], ["B", 0.5695, 0.4347, 0.5538], ["B", 0.5768, 0.7309, 0.5918], ["O", 0.5889, 0.7995, 0.2953], ["Ti", 0.7673, 0.5071, 0.1889], ["B", 0.5081, 0.4006, 0.3673], ["O", 0.5744, 0.1476, 0.3483], ["O", 0.7845, 0.3623, 0.2168], ["O", 0.4072, 0.5008, 0.0831], ["B", 0.6503, 0.1175, 0.0607], ["B", 0.2318, 0.684, 0.5685], ["B", 0.6768, 0.4225, 0.8968], ["O", 0.771, 0.9103, 0.5738], ["B", 0.5725, 0.6374, 0.773], ["O", 0.0409, 0.2628, 0.4821], ["B", 0.947, 0.5189, 0.0086], ["O", 0.1259, 0.3672, 0.8604], ["B", 0.393, 0.7961, 0.5331], ["O", 0.9216, 0.2979, 0.3389], ["O", 0.7891, 0.0923, 0.6368], ["B", 0.9147, 0.7007, 0.9339], ["O", 0.5819, 0.4465, 0.4424], ["O", 0.5472, 0.1478, 0.7455], ["O", 0.6203, 0.6949, 0.6874], ["O", 0.3741, 0.2391, 0.7061], ["Ti", 0.1576, 0.1371, 0.0275], ["O", 0.1999, 0.0209, 0.7385], ["B", 0.2011, 0.0652, 0.6342], ["O", 0.9957, 0.4193, 0.0017], ["B", 0.867, 0.2897, 0.2416], ["B", 0.6988, 0.3599, 0.6975], ["O", 0.7545, 0.5077, 0.8944], ["B", 0.5779, 0.8584, 0.0138], ["B", 0.7011, 0.8663, 0.4966], ["O", 0.8674, 0.5364, 0.088], ["O", 0.8495, 0.7349, 0.4008], ["O", 0.4532, 0.1665, 0.4994], ["O", 0.2816, 0.5848, 0.5666], ["O", 0.7718, 0.2818, 0.666], ["O", 0.2767, 0.4168, 0.7103], ["O", 0.8942, 0.2087, 0.1688], ["O", 0.0406, 0.8341, 0.7292], ["B", 0.8215, 0.6467, 0.3407], ["O", 0.9744, 0.0161, 0.8486], ["O", 0.4644, 0.7178, 0.5722], ["O", 0.5325, 0.4018, 0.259], ["O", 0.2833, 0.7742, 0.5228], ["O", 0.1275, 0.144, 0.6063], ["Ti", 0.5928, 0.6984, 0.184], ["B", 0.3246, 0.4881, 0.0117], ["O", 0.0375, 0.4425, 0.4036], ["O", 0.6413, 0.157, 0.166], ["Ti", 0.0561, 0.8872, 0.8659], ["B", 0.4543, 0.2046, 0.7758], ["B", 0.0006, 0.3356, 0.4067], ["O", 0.0934, 0.5931, 0.1777], ["O", 0.9733, 0.0616, 0.2721], ["O", 0.4644, 0.4222, 0.599], ["Ti", 0.526, 0.4122, 0.1089], ["Ti", 0.3621, 0.532, 0.6806], ["O", 0.4255, 0.9032, 0.5192], ["O", 0.8851, 0.5494, 0.3337], ["O", 0.219, 0.1705, 0.8713], ["O", 0.6399, 0.7863, 0.0758], ["O", 0.7829, 0.9898, 0.8502], ["O", 0.6611, 0.4307, 0.6176], ["O", 0.6308, 0.5476, 0.1327], ["O", 0.2846, 0.6324, 0.7874], ["O", 0.1848, 0.7815, 0.8889], ["B", 0.7288, 0.6172, 0.8945], ["B", 0.3752, 0.9812, 0.5846], ["O", 0.9773, 0.607, 0.9453], ["O", 0.8559, 0.1648, 0.8019], ["Ti", 0.9942, 0.7762, 0.4079], ["O", 0.6404, 0.7739, 0.512], ["O", 0.1283, 0.2842, 0.0354], ["B", 0.1349, 0.2291, 0.5312], ["O", 0.687, 0.9285, 0.4039], ["B", 0.232, 0.7053, 0.8375], ["B", 0.1607, 0.5737, 0.1056], ["B", 0.4938, 0.2232, 0.9818], ["B", 0.713, 0.9817, 0.9357], ["O", 0.027, 0.8369, 0.5377], ["O", 0.1356, 0.7003, 0.6242], ["O", 0.4698, 0.8782, 0.0386], ["O", 0.579, 0.1503, 0.98], ["O", 0.6002, 0.9844, 0.2408], ["B", 0.9941, 0.5412, 0.3758], ["O", 0.2723, 0.0195, 0.5603], ["Ti", 0.3784, 0.2918, 0.5388], ["O", 0.1613, 0.0108, 0.2989], ["Ti", 0.269, 0.3254, 0.8277]]}, "structure_after_r2scan": {"lattice_angstrom": [[12.081, 0.447, 0.441], [0.447, 12.415, -0.035], [0.441, -0.035, 12.111]], "sites_fractional": [["B", 0.5271, 0.0596, 0.6558], ["B", 0.7974, 0.1592, 0.6794], ["B", 0.8643, 0.0419, 0.8198], ["O", 0.6589, 0.4074, 0.9768], ["O", 0.8332, 0.7049, 0.8918], ["B", 0.4593, 0.1389, 0.3807], ["B", 0.0621, 0.7689, 0.6523], ["B", 0.0457, 0.9829, 0.3254], ["O", 0.4223, 0.0246, 0.6574], ["O", 0.7133, 0.3837, 0.7869], ["O", 0.4914, 0.29, 0.0528], ["B", 0.9598, 0.1133, 0.205], ["O", 0.4478, 0.251, 0.8706], ["O", 0.2903, 0.3808, 0.9961], ["O", 0.1591, 0.0121, 0.9343], ["O", 0.3335, 0.8911, 0.1847], ["O", 0.5272, 0.5695, 0.7445], ["B", 0.6082, 0.9102, 0.2856], ["B", 0.0689, 0.3533, 0.9706], ["O", 0.4036, 0.3722, 0.4023], ["B", 0.4087, 0.8262, 0.1214], ["O", 0.6139, 0.0032, 0.6015], ["O", 0.0303, 0.0757, 0.1175], ["O", 0.0267, 0.6476, 0.3921], ["O", 0.0193, 0.8812, 0.3527], ["B", 0.5968, 0.1014, 0.2277], ["O", 0.2381, 0.5153, 0.1325], ["O", 0.2592, 0.1136, 0.137], ["O", 0.6267, 0.8922, 0.913], ["Ti", 0.2866, 0.0206, 0.2483], ["O", 0.7071, 0.6461, 0.2865], ["O", 0.6629, 0.6548, 0.8355], ["O", 0.7237, 0.017, 0.0116], ["B", 0.7282, 0.9962, 0.5824], ["O", 0.9776, 0.8042, 0.95], ["O", 0.3809, 0.0819, 0.3365], ["B", 0.201, 0.0775, 0.8507], ["O", 0.4345, 0.7197, 0.1474], ["O", 0.2216, 0.3093, 0.5332], ["B", 0.575, 0.4177, 0.5433], ["B", 0.579, 0.735, 0.5685], ["O", 0.5619, 0.8162, 0.2722], ["Ti", 0.7661, 0.5156, 0.2018], ["B", 0.5063, 0.3969, 0.3572], ["O", 0.5577, 0.1568, 0.3227], ["O", 0.7975, 0.3745, 0.2266], ["O", 0.4236, 0.4978, 0.0606], ["B", 0.6546, 0.1059, 0.0362], ["B", 0.234, 0.6641, 0.5914], ["B", 0.7188, 0.4363, 0.8848], ["O", 0.7713, 0.9058, 0.5254], ["B", 0.6086, 0.6382, 0.7431], ["O", 0.0332, 0.2836, 0.4975], ["B", 0.9457, 0.5312, 0.0173], ["O", 0.1244, 0.3606, 0.8685], ["B", 0.3824, 0.786, 0.5424], ["O", 0.9449, 0.3073, 0.3357], ["O", 0.7954, 0.0709, 0.612], ["B", 0.9341, 0.7068, 0.9352], ["O", 0.5861, 0.4225, 0.4296], ["O", 0.5396, 0.1512, 0.7163], ["O", 0.6407, 0.6954, 0.6503], ["O", 0.3606, 0.2532, 0.709], ["Ti", 0.1493, 0.1312, 0.0442], ["O", 0.1957, 0.0422, 0.7461], ["B", 0.1949, 0.0866, 0.6423], ["O", 0.9886, 0.428, 0.0135], ["B", 0.8764, 0.2952, 0.2529], ["B", 0.714, 0.3541, 0.6798], ["O", 0.7932, 0.518, 0.8872], ["B", 0.5748, 0.8427, 0.0008], ["B", 0.6986, 0.8642, 0.4548], ["O", 0.8583, 0.5595, 0.0937], ["O", 0.8233, 0.7454, 0.3963], ["O", 0.4401, 0.1804, 0.487], ["O", 0.2965, 0.5689, 0.591], ["O", 0.7604, 0.2569, 0.6408], ["O", 0.3225, 0.4475, 0.787], ["O", 0.8871, 0.2017, 0.1926], ["O", 0.0722, 0.8358, 0.7399], ["B", 0.8002, 0.6568, 0.3411], ["O", 0.9641, 0.011, 0.8558], ["O", 0.4673, 0.7126, 0.5686], ["O", 0.5308, 0.3941, 0.2469], ["O", 0.2756, 0.7573, 0.5473], ["O", 0.1236, 0.1719, 0.6226], ["Ti", 0.5792, 0.6986, 0.1804], ["B", 0.3232, 0.46, 0.057], ["O", 0.0097, 0.4607, 0.4266], ["O", 0.6439, 0.153, 0.1397], ["Ti", 0.0642, 0.8946, 0.8747], ["B", 0.4509, 0.2148, 0.761], ["B", 0.9954, 0.3542, 0.4186], ["O", 0.0537, 0.5201, 0.2402], ["O", 0.9622, 0.0589, 0.3023], ["O", 0.4701, 0.4125, 0.5995], ["Ti", 0.549, 0.4163, 0.0954], ["Ti", 0.3922, 0.5378, 0.6994], ["O", 0.4023, 0.891, 0.5208], ["O", 0.8711, 0.5635, 0.3265], ["O", 0.2376, 0.1695, 0.891], ["O", 0.6345, 0.7669, 0.0598], ["O", 0.7792, 0.9728, 0.8243], ["O", 0.6659, 0.4199, 0.6023], ["O", 0.6282, 0.5474, 0.1433], ["O", 0.3261, 0.6709, 0.7844], ["O", 0.2087, 0.8032, 0.9078], ["B", 0.7643, 0.6251, 0.8718], ["B", 0.3621, 0.9818, 0.5785], ["O", 0.9942, 0.6133, 0.9616], ["O", 0.8447, 0.1443, 0.7775], ["Ti", 0.9641, 0.7761, 0.4361], ["O", 0.6225, 0.7917, 0.4846], ["O", 0.0928, 0.2699, 0.0403], ["B", 0.1262, 0.2564, 0.5492], ["O", 0.683, 0.9256, 0.362], ["B", 0.2663, 0.7358, 0.8466], ["B", 0.1464, 0.5165, 0.1885], ["B", 0.5123, 0.2297, 0.9612], ["B", 0.7108, 0.9586, 0.9151], ["O", 0.9844, 0.7949, 0.5806], ["O", 0.1284, 0.6742, 0.6388], ["O", 0.4643, 0.8692, 0.0291], ["O", 0.5921, 0.1457, 0.9521], ["O", 0.5821, 0.9937, 0.2165], ["B", 0.989, 0.5483, 0.3557], ["O", 0.2606, 0.0322, 0.5607], ["Ti", 0.3702, 0.3083, 0.5351], ["O", 0.1538, 0.0082, 0.3223], ["Ti", 0.2751, 0.3272, 0.8557]]}, "run_times": ["r²SCAN and HSE06 on the channel's crystal in our DFT code (8 atoms): 8 s on 16 vCPUs (Intel Xeon).", "melt, quench and vibrations of the glass with PET-MAD, 6 runs (130 atoms): 1,421 to 1,975 s each on 4 vCPUs (Intel Xeon).", "r²SCAN relaxation of the glass in our DFT code, 6 runs (130 atoms): 247 to 1,695 s each on 16 vCPUs (AMD EPYC, Intel Xeon).", "levels of the glass in our DFT code, once with HSE06 and twice with dielectric-dependent PBE0, 6 runs (130 atoms): 277 to 676 s each on 16 vCPUs (AMD EPYC).", "melt and quench of the insulator on the channel with PET-MAD, 10 runs (297 atoms): 722 to 1,827 s each on 16 vCPUs (AMD EPYC, Intel Xeon).", "r²SCAN relaxation of the stack in our DFT code, 10 runs (393 atoms): 188 to 822 s each on 16 vCPUs (AMD EPYC, Intel Xeon)."]}